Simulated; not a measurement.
{"formula": "BaLa2Co3O9", "space_group": "P-3", "property": "plasma frequency and Fermi velocity", "method": {"name": "r²SCAN+U (U = 2.3 eV on Co)", "program": "The DFT code and BoltzTraP2 26.3.1", "known_error": "In our tests on 28 metals, its plasma frequencies missed the measured ones by 13% in the median and were mostly too high, most of all in the magnets Fe and FeSn, at 1.7 and 2.6 times the measured."}, "notes": ["BoltzTraP2 interpolated the bands from 5501 irreducible k-points. The sums over the Fermi surface are at 300 K, without spin–orbit coupling. The plasma frequency is Drude's, unscreened. All electrons are taken to have one mean free path λ, which isn't calculated. Correlations that make electrons heavier are left out.", "These figures depend on the U, and this method can leave a real Mott insulator metallic.", "These are the figures of the magnetic order that is given, and can change much with that order.", "The remaining notes are on the crystal's structure and ground state.", "r²SCAN+U can choose the wrong magnetic order, or give one to a crystal that really has none.", "With a U, an order of the d orbitals can distort a crystal far more than it really does."], "caution": "The crystal's structure or ground state is in some doubt; see the notes after the results.", "values": {"plasma_frequency_eV": 2.6, "rms_fermi_velocity_1e5_m_per_s": 6.61, "resistivity_times_mean_free_path_1e-16_ohm_m2": 51.6, "lowest_plasma_frequency_eV": 2.44, "highest_plasma_frequency_eV": 2.68, "resistivity_times_mean_free_path_along_best_axis_1e-16_ohm_m2": 48.1, "resistivity_times_mean_free_path_along_worst_axis_1e-16_ohm_m2": 60.3, "spin_polarisation_of_current_percent": 100}, "structure": {"cell": {"a": 5.487, "c": 6.685}, "sites": [["Ba", "1a", 0, 0, 0], ["La", "2d", "1/3", "2/3", 0.3337], ["Co", "1b", 0, 0, 0.5], ["Co", "2d", "1/3", "2/3", 0.8333], ["O", "3e", 0.5, 0, 0], ["O", "6g", 0.1375, 0.3415, 0.6535]], "relaxed_in": "r²SCAN+U (U = 2.3 eV on Co)", "starting_structure": "a calculated one from the Materials Project"}, "ground_state": {"method": "r²SCAN+U", "program": "dft", "energy_above_hull_meV_per_atom": 48, "magnetic_order": "ferromagnetic"}, "notes_on_the_results": {"notes": ["The plasma frequency is 2.68 eV in the ab plane and 2.44 along c, with a root mean square of 2.60.", "The resistivity times λ is 48.1 × 10⁻¹⁶ Ω m² in the ab plane and 60.3 along c, with a harmonic mean of 51.6.", "The mean plasma frequency is 2.60 eV for the majority spin and 0.04 eV for the minority spin, which add in squares. In these sums the two spins have 0.07 and 0.00 states per eV and atom. With one relaxation time, the current's spin polarisation is 100%, in favour of the majority spin.", "The remaining notes are on the crystal's structure and ground state.", "The crystal's relaxation began in space group C2/m with 30 atoms in the primitive cell, and didn't keep that symmetry, though it ended within 0.03 Å of some that it had lacked.", "The crystal comes out as a metal with its U, which suits insulators: a U favours moments, and an order of charges or orbitals that would open a gap can be missed."]}, "run_times": {"this_property": ["r²SCAN+U single point with band energies, 20 runs (15 atoms, 540 k-points, spin-polarised): from 71 s (bands at 253 k-points) to 1.9 min (bands at 459 k-points) on 16 vCPUs (AMD EPYC), summing to 31 min.", "BoltzTraP2, band interpolation and Boltzmann transport, 3 runs (15 atoms, 8 bands): from 8 s (253 irreducible k-points) to 20 s (1,837 irreducible k-points) on 4 vCPUs (AMD EPYC), summing to 36 s.", "BoltzTraP2, band interpolation and Boltzmann transport (15 atoms, 8 bands, 5,501 irreducible k-points): 65 s on 32 vCPUs (AMD EPYC).", "Together these used 8.8 vCPU-hours."]}}